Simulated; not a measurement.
{"formula": "Rh6Sn4B", "space_group": "P6_3/mmc", "property": "surface energy and work function", "of": {"face": "(1 0 -1 1)", "terminations": ["Rh3Sn2, with Sn at 0.75 Å beneath it as cut", "Rh2Sn, with B at 0.35 Å beneath it as cut"]}, "method": {"name": "r²SCAN on a slab", "program": "dft", "known_error": "In our r²SCAN tests, work functions were 0.2 eV too low on average and up to 0.7 (37 faces of 16 crystals), and five elements' mean surface energies within 21% of measurement; compounds' are untested."}, "notes": ["The surface stress is rough: in our test on one face of a metal, it went from 0.8 to 1.9 N/m with the mesh and the thickness.", "The cut breaks 22.0 Rh–Sn (2.69 to 2.83 Å), 12.2 Rh–Rh (2.79 to 3.05 Å), 3.7 Sn–Sn (3.24 Å) and 1.2 Rh–B (2.08 Å) bonds per nm², for the two new faces together.", "The slab's two sides differ, so its energy and stress are their means, and any pair of numbers is in the order of the terminations.", "The slab is bare and stoichiometric. A learned potential (PET-OMat) chose its cut and starting positions, from which r²SCAN relaxed it, with its middle held. A reconstruction may have been missed, and no other thickness was tried.", "The values leave out spin–orbit coupling."], "structure": {"cell": {"a": 5.614, "c": 13.752}, "sites": [["Rh", "12k", 0.1679, 0.3358, 0.0936], ["Sn", "2b", 0, 0, 0.25], ["Sn", "2c", "1/3", "2/3", 0.25], ["Sn", "4f", "1/3", "2/3", 0.5759], ["B", "2a", 0, 0, 0]], "relaxed_in": "r²SCAN", "starting_structure": "a measured one from the Crystallography Open Database", "slab": {"atoms": 66, "thickness_A": 13.8, "surface_cell": {"a": 5.61, "b": 14.85, "gamma": 79.1}}}, "values": {"mean_surface_energy_J_per_m2": 1.56, "work_function_eV": [4.41, 4.72], "mean_tensile_surface_stress_averaged_over_directions_N_per_m": 1.4, "outer_atoms_move_out_from_slab_middle_A": [{"Rh": {"least": -0.16, "greatest": 0.0}, "Sn": {"least": -0.08, "greatest": 0.02}}, {"Rh": -0.18, "Sn": -0.12}]}, "ground_state": {"method": "r²SCAN", "program": "dft", "energy_above_hull_meV_per_atom": 0, "magnetic_order": "none"}, "notes_on_the_results": {"notes": ["Another cut of this face gives 1.47 J/m², as the mean of its two sides."]}, "run_times": {"this_property": ["The learned potential PET-OMat, first guess at the structure, which DFT may not use (22 atoms): 8 s on 4 vCPUs (Intel Xeon).", "The learned potential PET-OMat, screening and relaxations of candidate slabs, 4 runs: from 58 s (at most 112 atoms, 1 face) to 4.8 min (at most 112 atoms, 11 faces) on 16 vCPUs (AMD EPYC), summing to 8.9 min.", "r²SCAN relaxation in a fixed cell, 5 runs (cell with vacuum): from 20 s (22 atoms, 49 k-points, 5 steps) to 3.7 min (66 atoms, 21 k-points, 5 steps) on 16 vCPUs (AMD EPYC), summing to 9.8 min.", "r²SCAN single point, 9 runs: from 16 s (22 atoms, 500 k-points) to 5.2 min (66 atoms, 40 k-points, cell with vacuum) on 16 vCPUs (AMD EPYC), summing to 17 min.", "Together these used 9.5 vCPU-hours.", "These runs were for 5 cuts of its faces together."]}}